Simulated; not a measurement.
{"material": "Pt(001) on Sn-ended CaSnO₃(010) (orthorhombic perovskite structure)", "family": "metal films on oxides and halides", "design": {"metal": "Pt(001)", "substrate": "CaSnO3(010):Sn"}, "interface": "Pt(001) on Sn-ended CaSnO₃(010) (orthorhombic perovskite structure)", "metal_structure": "fcc", "model": "A clean film on a clean face, at 0 K. It is strained to a common cell with at least six of its atoms to a layer, and never to a smaller one or a multiple of that, even where the two lattices match, so it usually meets the face at many different sites. The work of adhesion is the work to part them, or twice the metal's surface energy if that is less. The contact angle follows from it by the Young–Dupré equation.", "method": "r²SCAN+rVV10 with PAW at 450 eV, in the DFT code. The learned potential PET-MAD searched for the face's reconstruction and the film's placing, and DFT relaxed the lowest that it found, with the ceramic's lower half held and the film's outer layers rigid. There is no dipole correction. Each material's crystal and surface energy, and an insulator's band edges, were calculated once beforehand, and aren't among this design's timed runs.", "check_against_measurements": {"summary": "The work of adhesion was compared with published wetting, mostly read at second hand (Harding 1970, Ogino 1973, Li 1992, Gladkikh 2015, and others). Nearly all is of liquid drops, whose works were divided by 0.78, the median ratio of the liquids' measured tensions to the calculated surface energies. On 46 pairs, changes were 0.73 J/m² off, against 0.84 for predicting none, but changes of substrate alone were no better than predicting none, and Fe, Co and Ni on silica came out about 1 J/m² too low. So the least change is supported only for a change of metal. A single contact angle, fitted to all pairs, does better, at 0.60. Pairs that reacted in the laboratory were left out, though some are allowed here, such as Ti on MgO. The angle was not scored, and the height and the barrier are unchecked. Three pairs that were found later, on Y₂O₃ and BaTiO₃, were missed by 0.4 to 0.6 J/m², and leave those figures nearly as they are. Only 16 of the listed crystals were compared, so the rest are unchecked, as are films of Sb, Bi and compounds.", "properties": {"work of adhesion": {"bar": "missed, with an error in a change of 0.73 J/m² where at most 0.45 was allowed, and 73% of signs right where 80% were needed", "least_change_taken_as_resolved": "0.8 J/m²"}}, "failed": {"a work of adhesion's change between two substrates": "an error in a change of 0.68 J/m², against a bar of 0.45 and 0.60 for predicting no change"}}, "known_limit": "The work to part is the strained film's, while the metal's surface energy is the unstrained one. The contact angle, the cap on the work of adhesion and any interface energy therefore mix the two, and may be biased where the strain changes the film's area by over 5%, as it does in this cell. The size of that bias wasn't calculated.", "warnings": ["This face's ending names its highest atoms, or an ionic crystal's highest cation, which needn't make up its whole outer plane."], "caution": "Some of these results are doubtful; see the notes after them.", "work_of_adhesion_J_per_m2": 2.17, "work_to_part_J_per_m2": 2.17, "work_to_part_before_sides_relax_J_per_m2": 2.71, "work_to_part_by_PET_MAD_J_per_m2": 1.68, "contact_angle_degrees": 97, "metal_surface_energy_J_per_m2": 2.5, "ceramic_surface_energy_mean_of_both_faces_J_per_m2": 1.57, "first_layer_above_highest_ceramic_atom_angstrom": 2.0, "first_layer_to_nearest_ceramic_atom": {"Pt–Ca": {"least_angstrom": 4.43, "mean_angstrom": 4.76}, "Pt–O": {"least_angstrom": 2.09, "mean_angstrom": 2.72}, "Pt–Sn": {"least_angstrom": 2.65, "mean_angstrom": 2.98}}, "in_the_top_angstrom_of_a_cell_of_the_bare_face": "4 O and 2 Sn", "area_angstrom2": 62.3, "film_principal_strains": [-0.0371, -0.0664], "angle_as_laid_between_film_shortest_in_plane_bond_and_face_shortest_repeat_degrees": 45.9, "k_mesh": [3, 3, 1], "electron_barrier_with_HSE06_edges_eV": 2.01, "ceramic_HSE06_gap_on_its_mesh_eV": 4.28, "barrier_range_over_the_middle_atoms_eV": 0.13, "barrier_definition": "The bulk's HSE06 conduction edge, lined up on the electrostatic potential at the slab's middle atoms, less the slab's r²SCAN+rVV10 Fermi level. The range is the span of those atoms' line-ups. That span is between single sites of a thin, relaxed slab, and isn't the mean's error. In 173 test designs the innermost atoms alone moved the mean by at most about 0.25 eV.", "bulk_HSE06_and_r2SCAN_edges_seconds_on_16_CPUs": 194, "crystals": ["CaSnO₃ is indexed in Pnma, with a = 5.670 Å, b = 7.870 Å, c = 5.498 Å, as DFT relaxed it. It started from the Crystallography Open Database's entry 9015404, which PET-MAD relaxed first."], "structure_relaxed_by_PET_MAD": {"cell_angstrom": [[5.498, 5.67, 0.0], [-5.498, 5.67, 0.0], [0.0, 0.0, 33.629]], "elements": ["Ca", "Ca", "Ca", "Ca", "O", "O", "O", "O", "O", "O", "O", "O", "Sn", "Sn", "Sn", "Sn", "O", "O", "O", "O", "Ca", "Ca", "Ca", "Ca", "O", "O", "O", "O", "O", "O", "O", "O", "Sn", "Sn", "Sn", "Sn", "O", "O", "O", "O", "Ca", "Ca", "Ca", "Ca", "O", "O", "O", "O", "O", "O", "O", "O", "Sn", "Sn", "Sn", "Sn", "O", "O", "O", "O", "Ca", "Ca", "Ca", "Ca", "O", "O", "O", "O", "O", "O", "O", "O", "Sn", "Sn", "Sn", "Sn", "O", "O", "O", "O", "Pt", "Pt", "Pt", "Pt", "Pt", "Pt", "Pt", "Pt", "Pt", "Pt", "Pt", "Pt", "Pt", "Pt", "Pt", "Pt", "Pt", "Pt", "Pt", "Pt", "Pt", "Pt", "Pt", "Pt", "Pt", "Pt", "Pt", "Pt", "Pt", "Pt", "Pt", "Pt", "Pt", "Pt", "Pt", "Pt"], "positions_angstrom": [[-2.626, 6.03, 5.681], [2.871, 6.03, 5.681], [-0.128, 3.195, 5.681], [-0.128, 8.865, 5.681], [-2.274, 8.276, 5.5], [-2.274, 2.606, 5.5], [5.018, 5.441, 5.5], [-0.48, 5.441, 5.5], [1.713, 4.588, 7.066], [-3.784, 4.588, 7.066], [1.03, 1.754, 7.066], [1.03, 7.424, 7.066], [2.73, 2.85, 7.451], [2.73, 8.521, 7.451], [0.014, 0.015, 7.451], [0.014, 5.686, 7.451], [-1.702, 6.779, 7.883], [3.796, 6.779, 7.883], [-1.052, 9.614, 7.883], [-1.052, 3.944, 7.883], [2.822, 5.36, 9.44], [-2.675, 5.36, 9.44], [-0.076, 8.195, 9.439], [-0.076, 2.525, 9.439], [2.181, 3.057, 9.436], [2.181, 8.728, 9.436], [-4.932, 5.892, 9.436], [0.565, 5.892, 9.436], [-1.081, 9.64, 10.986], [-1.081, 3.97, 10.986], [-1.669, 6.805, 10.986], [3.829, 6.805, 10.986], [-5.497, 5.67, 11.4], [0.001, 5.67, 11.4], [2.747, 2.834, 11.4], [2.747, 8.505, 11.4], [1.084, 1.697, 11.836], [1.084, 7.367, 11.836], [1.665, 4.532, 11.836], [-3.832, 4.532, 11.836], [-2.822, 5.972, 13.383], [2.687, 5.972, 13.385], [0.059, 3.13, 13.385], [0.072, 8.81, 13.388], [-2.189, 8.296, 13.38], [-2.203, 2.628, 13.383], [4.95, 5.464, 13.384], [-0.56, 5.457, 13.377], [1.672, 4.537, 14.945], [-3.82, 4.548, 14.965], [1.079, 1.707, 14.954], [1.075, 7.372, 14.954], [2.752, 2.839, 15.361], [-2.759, 2.83, 15.373], [0.005, 0.003, 15.375], [0.001, 5.663, 15.353], [-1.664, 6.804, 15.751], [3.822, 6.795, 15.748], [-1.065, 9.634, 15.752], [-1.083, 3.957, 15.74], [2.809, 5.372, 17.314], [-2.674, 5.377, 17.275], [-0.088, 8.181, 17.317], [-0.056, 2.556, 17.299], [2.196, 3.043, 17.358], [2.132, 8.729, 17.374], [-4.893, 5.916, 17.378], [0.554, 5.845, 17.349], [-1.12, 9.732, 18.703], [-1.211, 4.047, 18.675], [-1.624, 6.844, 18.767], [3.899, 6.917, 18.67], [-5.567, 5.7, 19.301], [-0.078, 5.587, 19.292], [2.837, 2.82, 19.31], [2.776, 8.476, 19.31], [1.008, 1.918, 19.712], [0.97, 7.397, 19.648], [1.825, 4.69, 19.646], [-3.872, 4.592, 19.83], [4.891, 10.536, 21.814], [6.092, 8.079, 21.715], [2.838, 12.212, 22.033], [3.294, 8.302, 21.874], [4.589, 5.919, 21.778], [1.234, 9.988, 21.862], [6.189, 13.014, 21.695], [7.562, 10.673, 21.685], [4.018, 14.562, 21.688], [4.842, 12.325, 23.961], [6.565, 10.318, 24.089], [8.307, 8.384, 24.028], [3.117, 10.293, 24.032], [4.874, 8.32, 24.062], [6.583, 6.357, 24.037], [1.299, 8.385, 24.063], [3.008, 6.386, 23.961], [4.807, 4.439, 24.072], [4.849, 10.243, 26.166], [6.682, 8.352, 26.166], [3.016, 12.133, 26.166], [3.016, 8.352, 26.166], [4.849, 6.462, 26.166], [1.184, 10.243, 26.166], [6.682, 12.133, 26.166], [8.514, 10.243, 26.166], [4.849, 14.023, 26.166], [4.849, 12.133, 28.129], [6.682, 10.243, 28.129], [8.514, 8.352, 28.129], [3.016, 10.243, 28.129], [4.849, 8.352, 28.129], [6.682, 6.462, 28.129], [1.184, 8.352, 28.129], [3.016, 6.462, 28.129], [4.849, 4.572, 28.129]]}, "structure_relaxed_by_DFT": {"cell_angstrom": [[5.498, 5.67, 0.0], [-5.498, 5.67, 0.0], [0.0, 0.0, 33.629]], "elements": ["Ca", "Ca", "Ca", "Ca", "O", "O", "O", "O", "O", "O", "O", "O", "Sn", "Sn", "Sn", "Sn", "O", "O", "O", "O", "Ca", "Ca", "Ca", "Ca", "O", "O", "O", "O", "O", "O", "O", "O", "Sn", "Sn", "Sn", "Sn", "O", "O", "O", "O", "Ca", "Ca", "Ca", "Ca", "O", "O", "O", "O", "O", "O", "O", "O", "Sn", "Sn", "Sn", "Sn", "O", "O", "O", "O", "Ca", "Ca", "Ca", "Ca", "O", "O", "O", "O", "O", "O", "O", "O", "Sn", "Sn", "Sn", "Sn", "O", "O", "O", "O", "Pt", "Pt", "Pt", "Pt", "Pt", "Pt", "Pt", "Pt", "Pt", "Pt", "Pt", "Pt", "Pt", "Pt", "Pt", "Pt", "Pt", "Pt", "Pt", "Pt", "Pt", "Pt", "Pt", "Pt", "Pt", "Pt", "Pt", "Pt", "Pt", "Pt", "Pt", "Pt", "Pt", "Pt", "Pt", "Pt"], "positions_angstrom": [[-2.626, 6.03, 5.681], [2.871, 6.03, 5.681], [-0.128, 3.195, 5.681], [-0.128, 8.865, 5.681], [-2.274, 8.276, 5.5], [-2.274, 2.606, 5.5], [5.018, 5.441, 5.5], [-0.48, 5.441, 5.5], [1.713, 4.588, 7.066], [-3.784, 4.588, 7.066], [1.03, 1.754, 7.066], [1.03, 7.424, 7.066], [2.73, 2.85, 7.451], [2.73, 8.521, 7.451], [0.014, 0.015, 7.451], [0.014, 5.686, 7.451], [-1.702, 6.779, 7.883], [3.796, 6.779, 7.883], [-1.052, 9.614, 7.883], [-1.052, 3.944, 7.883], [2.822, 5.36, 9.44], [-2.675, 5.36, 9.44], [-0.076, 8.195, 9.439], [-0.076, 2.525, 9.439], [2.181, 3.057, 9.436], [2.181, 8.728, 9.436], [-4.932, 5.892, 9.436], [0.565, 5.892, 9.436], [-1.081, 9.64, 10.986], [-1.081, 3.97, 10.986], [-1.669, 6.805, 10.986], [3.829, 6.805, 10.986], [-5.497, 5.67, 11.4], [0.001, 5.67, 11.4], [2.747, 2.834, 11.4], [2.747, 8.505, 11.4], [1.084, 1.697, 11.836], [1.084, 7.367, 11.836], [1.665, 4.532, 11.836], [-3.832, 4.532, 11.836], [-2.827, 5.975, 13.364], [2.678, 5.974, 13.365], [0.058, 3.133, 13.362], [0.07, 8.812, 13.365], [-2.186, 8.288, 13.373], [-2.201, 2.618, 13.377], [4.936, 5.455, 13.375], [-0.57, 5.449, 13.37], [1.665, 4.536, 14.926], [-3.829, 4.545, 14.941], [1.069, 1.704, 14.93], [1.063, 7.37, 14.937], [2.744, 2.834, 15.336], [-2.768, 2.827, 15.349], [-0.006, -0.0, 15.348], [-0.009, 5.66, 15.331], [-1.669, 6.805, 15.742], [3.818, 6.799, 15.744], [-1.083, 9.639, 15.75], [-1.102, 3.963, 15.736], [2.799, 5.36, 17.283], [-2.679, 5.361, 17.247], [-0.101, 8.166, 17.286], [-0.078, 2.547, 17.272], [2.176, 3.035, 17.318], [2.118, 8.726, 17.336], [-4.902, 5.91, 17.335], [0.544, 5.838, 17.32], [-1.13, 9.709, 18.69], [-1.22, 4.034, 18.673], [-1.641, 6.832, 18.744], [3.878, 6.9, 18.655], [-5.569, 5.686, 19.26], [-0.08, 5.58, 19.272], [2.808, 2.807, 19.268], [2.749, 8.464, 19.284], [0.985, 1.888, 19.654], [0.962, 7.383, 19.611], [1.805, 4.656, 19.593], [-3.881, 4.574, 19.766], [4.844, 10.513, 21.829], [6.024, 8.018, 21.652], [2.842, 12.266, 21.99], [3.257, 8.308, 21.879], [4.503, 5.899, 21.732], [1.211, 10.035, 21.822], [6.2, 12.98, 21.682], [7.503, 10.584, 21.656], [4.068, 14.584, 21.634], [4.864, 12.231, 23.972], [6.666, 10.292, 24.076], [8.445, 8.4, 24.004], [3.058, 10.289, 23.989], [4.899, 8.387, 24.014], [6.643, 6.452, 24.037], [1.258, 8.371, 24.045], [3.047, 6.44, 23.989], [4.878, 4.519, 24.01], [4.873, 10.259, 26.118], [6.706, 8.369, 26.118], [3.04, 12.149, 26.118], [3.04, 8.369, 26.118], [4.873, 6.478, 26.118], [1.208, 10.259, 26.118], [6.706, 12.149, 26.118], [8.538, 10.259, 26.118], [4.873, 14.039, 26.118], [4.873, 12.149, 28.081], [6.706, 10.259, 28.081], [8.538, 8.369, 28.081], [3.04, 10.259, 28.081], [4.873, 8.369, 28.081], [6.706, 6.478, 28.081], [1.208, 8.369, 28.081], [3.04, 6.478, 28.081], [4.873, 4.588, 28.081]]}, "notes_on_the_results": {"warnings": ["The first layer's atoms have moved sideways against one another by 0.6 Å in rms, so that layer has turned or rearranged under the rest of the film, and the results are for that structure. In PET-MAD this placing takes 1.68 J/m² to part, against a median of 1.68 for all 16."]}, "run_times": ["search of a film's placings with PET-MAD (116 atoms): 116 s on 16 vCPUs (AMD EPYC).", "r²SCAN+rVV10 relaxation of a slab, 5 runs (36 to 116 atoms): 60 to 263 s each on 16 vCPUs (AMD EPYC, Intel Xeon).", "r²SCAN+rVV10 levels of a slab (116 atoms): 73 s on 16 vCPUs (AMD EPYC)."]}